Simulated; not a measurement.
{"formula": "Rb2NaAlH6", "space_group": "Fm-3m", "property": "refractive index and optical absorption", "method": {"name": "r²SCAN by independent particles, moved to HSE06's gap, without excitons, local fields, phonons or spin–orbit coupling", "program": "dft", "known_error": "In our tests on 54 crystals with direct gaps over 1.2 eV, it missed the refractive index measured below the gap by 3% on average, while Abbe numbers were about a quarter too high, and absorption near the edge was often only half the measured."}, "notes": ["The onsets share the error of HSE06's gap. In our tests on 150 semiconductors to which it gave 1 to 4 eV, HSE06 missed the measured gap by 0.3 eV on average, and was up to about 1 eV too narrow in ionic ones.", "The remaining notes are on the crystal's structure and ground state.", "The gap in r²SCAN is typically 20 to 30% too narrow, by our tests."], "values": {"refractive_index_at_long_wavelengths": 1.76, "electronic_permittivity": 3.09, "refractive_index_at_589_nm": 1.8, "abbe_number": 26, "onset_of_direct_absorption_at_1_per_μm_eV": 4.9, "onset_above_band_gap_eV": 1.59, "onset_of_direct_absorption_at_10_per_μm_eV": 5.67, "direct_absorption_at_589_nm_per_μm": 0, "efficiency_of_an_ideal_solar_cell_0.5_μm_thick_by_direct_absorption_percent": 0.0}, "structure": {"cell": {"a": 8.274}, "sites": [["Rb", "8c", 0.25, 0.25, 0.25], ["Na", "4a", 0, 0, 0], ["Al", "4b", 0.5, 0.5, 0.5], ["H", "24e", 0.2851, 0, 0]], "relaxed_in": "r²SCAN", "starting_structure": "a calculated one from the Alexandria database"}, "ground_state": {"method": "r²SCAN", "program": "dft", "energy_above_hull_meV_per_atom": 0, "magnetic_order": "none"}, "notes_on_the_results": {"notes": ["Every transition is moved up by 0.47 eV, which makes the least direct gap 3.75 eV, as in HSE06. The band gap in HSE06 is 3.31 eV, and without phonons nothing is absorbed between the two.", "The transition across r²SCAN's least direct gap, at Γ, is forbidden or nearly so: its Kane energy 2|p|²/m is under 0.01 eV. The first transition at that point whose mean Kane energy is 1 eV or more lies 2.07 eV higher.", "Direct absorption that is under 1 per μm, but can still matter in a thick piece, begins at the least direct gap of 3.75 eV.", "Up to 11 eV, the mean ε₂, smoothed by 0.1 eV, has peaks of 7.5 at 6.7 eV, 6.7 at 7.2 eV and 3.4 at 9.9 eV."]}, "run_times": {"this_property": ["HSE06 single point (10 atoms, 4×4×4 k-mesh): 4 s on 16 vCPUs (AMD EPYC).", "r²SCAN single point with independent-particle optics (10 atoms, 5×5×5 k-mesh, 49 bands, k·p interpolation between the k-points): 23 s on 4 vCPUs (Intel Xeon).", "r²SCAN single point with independent-particle optics (10 atoms, 5×5×5 k-mesh, 1 k-point for the optics, 17 empty bands): 6 s on 4 vCPUs (Intel Xeon).", "Together these used 3.0 vCPU-minutes."]}}